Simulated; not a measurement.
{"formula": "BaSc2As2O", "space_group": "P4/mmm", "property": "plasma frequency and Fermi velocity", "method": {"name": "r²SCAN", "program": "The DFT code and BoltzTraP2 26.3.1", "known_error": "In our tests on 28 metals, its plasma frequencies missed the measured ones by 13% in the median and were mostly too high, most of all in the magnets Fe and FeSn, at 1.7 and 2.6 times the measured."}, "notes": ["BoltzTraP2 interpolated the bands from 147 irreducible k-points. The sums over the Fermi surface are at 300 K, without spin–orbit coupling. The plasma frequency is Drude's, unscreened. All electrons are taken to have one mean free path λ, which isn't calculated. Correlations that make electrons heavier are left out."], "structure": {"cell": {"a": 4.264, "c": 7.277}, "sites": [["Ba", "1a", 0, 0, 0], ["Sc", "2e", 0, 0.5, 0.5], ["As", "2h", 0.5, 0.5, 0.2495], ["O", "1b", 0, 0, 0.5]], "relaxed_in": "r²SCAN", "starting_structure": "a calculated one, made by putting other elements into a structure from the Materials Project or the Crystallography Open Database and relaxing it with the learned potential PET-OMat"}, "values": {"plasma_frequency_eV": 2.13, "rms_fermi_velocity_1e5_m_per_s": 5.19, "resistivity_times_mean_free_path_1e-16_ohm_m2": 58.0, "lowest_plasma_frequency_eV": 1.69, "highest_plasma_frequency_eV": 2.81, "resistivity_times_mean_free_path_along_best_axis_1e-16_ohm_m2": 39.0, "resistivity_times_mean_free_path_along_worst_axis_1e-16_ohm_m2": 76.6}, "ground_state": {"method": "r²SCAN", "program": "dft", "energy_above_hull_meV_per_atom": 38, "magnetic_order": "none"}, "notes_on_the_results": {"notes": ["The plasma frequency is 1.69 eV in the ab plane and 2.81 along c, with a root mean square of 2.13. On their own k-mesh, these sums have 0.14 states per eV and atom at the Fermi level.", "The resistivity times λ is 76.6 × 10⁻¹⁶ Ω m² in the ab plane and 39.0 along c, with a harmonic mean of 58.0."]}, "run_times": {"this_property": ["r²SCAN single point with band energies, 2 runs (6 atoms, 384 k-points): 16 s (bands at 72 k-points) and 17 s (bands at 147 k-points) on 4 vCPUs (AMD EPYC).", "r²SCAN single point with band energies (6 atoms, 384 k-points, bands at 320 k-points): 7 s on 16 vCPUs (AMD EPYC).", "BoltzTraP2, band interpolation and Boltzmann transport, 2 runs (6 atoms, 3 bands): 3 s (72 irreducible k-points) and 3 s (147 irreducible k-points) on 4 vCPUs (AMD EPYC).", "Together these used 4.5 vCPU-minutes."]}}